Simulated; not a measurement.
{"formula": "Sn5W8O22", "space_group": "P6_3/m", "property": "point defect", "of": {"defect": "S on O's site", "site": ["O", "2a", 0, 0, 0.25]}, "method": {"name": "HSE06 supercell at one k-point, with the atoms held where r²SCAN left them after a search in PBEsol, and corrected for its size", "program": "VASP 6.6.1, with our DFT code for the band gap and the permittivities, and pydefect 0.10.1 for the correction", "known_error": "This sort of defect wasn't checked systematically, but donors' levels deeper than 0.1 eV were 0.3 eV from measured ones on average, and anion vacancies' 0.5 eV; it binds localised holes less deeply than our study in r²SCAN, by up to 2 eV in the widest gaps."}, "notes": ["An electron that might trap itself beside it wasn't sought. Only the nearest neighbours are listed, so longer bonds may be left out.", "The remaining notes are on the crystal's structure and ground state.", "The gap in r²SCAN is typically 20 to 30% too narrow, by our tests."], "caution": "Some of these results are doubtful; see the notes after them.", "values": {"host_band_gap_eV": 2.36, "stable_charges": [2, 0], "transition_levels": [{"charges": "+2/0", "above_valence_band_eV": 0.27, "below_conduction_band_eV": 2.09}]}, "structure": {"cell": {"a": 7.735, "c": 18.634}, "sites": [["Sn", "4f", "1/3", "2/3", 0.0681], ["Sn", "6h", 0.1153, 0.3109, 0.25], ["W", "4f", "1/3", "2/3", 0.6702], ["W", "12i", 0.0561, 0.2225, 0.5599], ["O", "2a", 0, 0, 0.25], ["O", "6h", 0.4656, 0.1657, 0.25], ["O", "12i", 0.0563, 0.2334, 0.1224], ["O", "12i", 0.1219, 0.465, 0.6246], ["O", "12i", 0.1336, 0.72, 0.0029]], "relaxed_in": "r²SCAN", "starting_structure": "a calculated one from the Open Quantum Materials Database"}, "ground_state": {"method": "r²SCAN", "program": "our DFT code", "energy_above_hull_meV_per_atom": 6, "magnetic_order": "none"}, "notes_on_the_results": {"notes": ["Charges from +2 to −2 were calculated, in a supercell of 210 atoms whose images lie 13.4 Å apart. There, at one mean-value k-point, away from Γ, VASP relaxed 18 defect structures with PBEsol, and then, with r²SCAN, the best at each charge that the defect held. A relaxation stops, often at its first step in the second functional, once it is predicted to gain under 4 meV more in the first or 8 meV in the second, and that gain is counted. One that runs out of steps may have up to 50 meV left. The size correction (after Kumagai and Oba) uses a static permittivity of 16 to 25 by axis. Of three sites it is on the one that is lowest at a charge of 0, by 0.13 and 0.35 eV in PBEsol. Its other charges were started only there, and on another site its levels may differ. Of the five sites that O has, only three were calculated.", "VASP then ran HSE06 on four of the defect's structures and on the perfect cell, with the atoms held. Those are the states that were stable in r²SCAN or might become so, and the hybrid hasn't tested any other charge. The valence-band top is the perfect cell's highest level, moved by r²SCAN's step from its k-point to the true top, and the gap of 2.4 eV is HSE06's by our DFT code. These values leave out spin–orbit coupling, which narrows the ground state's gap by 0.07 eV.", "As the Fermi level rises through the gap, the defect's charge goes from +2 to 0. (+2/0) lies 0.27 eV above the valence-band top and 2.09 eV below the conduction-band bottom. It takes more than one electron at once (negative U), and there the charge +1 lies 0.20 eV higher. No negative state was found to be stable in the gap.", "Counting from the valence-band top, the study from r²SCAN's energies, in the same gap, has (+2/+1) at 0.15 eV; (+1/0) at 0.22 eV. That study's energy at a charge of +1 isn't plain r²SCAN's, whose self-interaction tends to spread a carrier. The trapped hole's energy is taken from its orbital, as calculated in the same structure without that carrier.", "At a charge of 0, it has 3 Sn at 2.47 Å and 6 O at 2.93 Å, where O had 3 Sn at 2.11 Å and 6 O at 2.88 Å. At a charge of +2, it has 1 O at 1.69 Å, where O had 3 Sn at 2.11 Å (of which 3 Sn are now 2.63 to 2.83 Å away), and lies 0.8 Å off the site, and one Sn atom has moved 1.1 Å away from the defect's site.", "That near the valence-band top, and at so high a charge, (+2/0) may not lie in the gap at all, given the error of the correction for the cell's size."]}, "run_times": {"this_property": ["Our DFT code, HSE06 single point with band energies (70 atoms, 9 k-points, bands at 1 k-point): 3.8 min on 32 vCPUs (AMD EPYC).", "Our DFT code, r²SCAN single point with band energies (70 atoms, 32 k-points, bands at 4 k-points): 19 s on 16 vCPUs (AMD EPYC).", "Our DFT code, r²SCAN DFPT Γ-point phonons, permittivity and Born charges with their ground state (70 atoms, 32 k-points, further k-points of its own for the field's response): 17 min on 16 vCPUs (AMD EPYC).", "pydefect, finite-size charge corrections, 40 runs: 2 to 20 s each on 4 vCPUs (AMD EPYC), summing to 6.2 min.", "Its runs, timed or not, include those on the perfect crystal, and the semilocal search for the defect's structures."]}}